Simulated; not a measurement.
{"formula": "CuAlGeS4", "space_group": "I-4", "property": "elastic stiffness", "method": {"name": "r²SCAN, from the stresses under strains of about 1% with the atoms relaxed, at 0 K", "program": "dft", "known_error": "In our tests of r²SCAN on semiconductors and insulators without moments, the bulk modulus was typically 6% from the measured one (167 crystals), and the shear modulus 4%, mostly too high (57)."}, "notes": ["The constants are the independent ones, in Voigt's notation, with x along a and y in the plane of a and b.", "The first three moduli are a polycrystal's, as Hill's means of Reuss's and Voigt's bounds, and they give the sound speeds and the Debye temperature. The hydrostatic bulk modulus is a single crystal's, in the limit of zero pressure. The minimum conductivity is Cahill's estimate of what vibrations alone would carry in the same solid fully disordered, at high temperature, and isn't the crystal's.", "An elastically stable crystal can still have unstable vibrations.", "The remaining notes are on the crystal's structure and ground state.", "r²SCAN puts Cu's and Ag's filled d levels too high, so such a compound's gap is typically 0.6 to 1.1 eV too narrow, and can close."], "structure": {"cell": {"a": 5.338, "c": 10.031}, "sites": [["Cu", "2a", 0, 0, 0], ["Al", "2b", 0, 0, 0.5], ["Ge", "2c", 0, 0.5, 0.25], ["S", "8g", 0.2452, 0.2498, 0.3719]], "relaxed_in": "r²SCAN", "starting_structure": "a calculated one, made by putting other elements into a structure from the Materials Project or the Crystallography Open Database and relaxing it with the learned potential PET-OMat"}, "values": {"bulk_modulus_GPa": 51.2, "shear_modulus_GPa": 30.4, "young_modulus_GPa": 76.1, "poisson_ratio": 0.25, "elastically_stable": true, "elastic_constants_GPa": {"C11": 74.4, "C12": 28.0, "C13": 44.7, "C33": 85.0, "C44": 45.3, "C66": 36.7, "C16": -0.4}, "density_g_per_cm3": 3.39, "hydrostatic_bulk_modulus_GPa": 50.3, "bulk_modulus_bounds_GPa": [50.3, 52.1], "shear_modulus_bounds_GPa": [27.6, 33.2], "universal_anisotropy_index": 1.1, "bulk_over_shear_modulus": 1.68, "young_moduli_along_x_y_z_GPa": [50.5, 50.5, 46.0], "linear_compressibilities_along_x_y_z_per_TPa": [8.56, 8.56, 2.76], "longitudinal_sound_speed_km_per_s": 5.2, "transverse_sound_speed_km_per_s": 3.0, "mean_sound_speed_km_per_s": 3.33, "debye_temperature_K": 362, "minimum_lattice_thermal_conductivity_W_per_m_K": 0.83}, "measured": ["Measured on CuAlGeS4 (tetragonal): density 3.4 g/cm³ (calculated from lattice parameters, X-ray)."], "ground_state": {"method": "r²SCAN", "program": "dft", "energy_above_hull_meV_per_atom": 0, "magnetic_order": "none"}, "run_times": {"this_property": ["r²SCAN relaxation in a fixed cell for the elastic constants, 3 runs (7 atoms, 128 k-points): from 11 s (2 steps) to 18 s (4 steps) on 4 vCPUs, summing to 44 s.", "r²SCAN relaxation in a fixed cell for the elastic constants, 2 runs (7 atoms, 128 k-points, 5 steps): 10 s each on 16 vCPUs (AMD EPYC).", "Together these used 8.3 vCPU-minutes."]}}